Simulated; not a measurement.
{"formula": "NaPrTe2", "space_group": "Fd-3m", "property": "point defect", "of": {"defect": "Te vacancy"}, "method": {"name": "HSE06 supercell at one k-point, with the atoms held where r²SCAN+rVV10 left them after a search in PBEsol, and corrected for its size", "program": "VASP 6.6.1, with our DFT code for the band gap and the permittivities, and pydefect 0.10.1 for the correction", "known_error": "Seven anion vacancies' levels were 0.5 eV from measured ones on average."}, "notes": ["Charges from +2 to 0 were calculated, in a supercell of 64 atoms whose images lie 12.9 Å apart. There, at one mean-value k-point, away from Γ, VASP relaxed five defect structures with PBEsol, and then, with r²SCAN+rVV10, the best at each charge that the defect held. A relaxation stops, often at its first step in the second functional, once it is predicted to gain under 4 meV more in the first or 8 meV in the second, and that gain is counted. One that runs out of steps may have up to 50 meV left. The size correction (after Kumagai and Oba) uses a static permittivity of 15.7.", "The remaining notes are on the crystal's structure and ground state.", "Pr is calculated as trivalent, with its 4f electrons held in the core, so their moment and levels are left out. Its PAW file is pslibrary's, regenerated with an added f projector that was set by agreement with VASP.", "The gap in r²SCAN+rVV10 is typically 20 to 30% too narrow, by our tests.", "With spin–orbit coupling a gap in r²SCAN+rVV10 is usually too narrow, so it needn't be nearer the real one than the gap without.", "The ground state's values with spin–orbit coupling are our DFT code's without it, plus the changes that VASP finds in r²SCAN, since our DFT code can't add it with our PAW files that hold 4f electrons in the core."], "caution": "Some of these results are doubtful; see the notes after them.", "structure": {"origin_choice": 2, "cell": {"a": 12.869}, "sites": [["Na", "16c", 0, 0, 0], ["Pr", "16d", 0.5, 0.5, 0.5], ["Te", "32e", 0.2516, 0.2516, 0.2516]], "relaxed_in": "r²SCAN+rVV10", "starting_structure": "a measured one from the Crystallography Open Database"}, "values": {"host_band_gap_eV": 1.62, "stable_charges": [2, 1, 0], "further_charges_may_be_stable": true, "transition_levels": [{"charges": "+2/+1", "above_valence_band_eV": 1.33, "below_conduction_band_eV": 0.3}, {"charges": "+1/0", "above_valence_band_eV": null, "below_conduction_band_eV": null}]}, "ground_state": {"method": "r²SCAN+rVV10", "program": "our DFT code", "energy_above_hull_meV_per_atom": 0, "magnetic_order_without_4f_moments": "none"}, "notes_on_the_results": {"notes": ["VASP then ran HSE06 on three of the defect's structures and on the perfect cell, with the atoms held. Those are the states that were stable in r²SCAN or might become so, and the hybrid hasn't tested any other charge. The valence-band top is the perfect cell's highest level, moved by r²SCAN's step from its k-point to the true top, and the gap of 1.6 eV is HSE06's by our DFT code. These values leave out spin–orbit coupling, which narrows the ground state's gap by 0.29 eV. The 4f electrons of Pr are held in the core, so any band edge, level or trapping that they would bring is left out.", "As the Fermi level rises through the gap, the defect's charge goes from +2 to +1, then 0. (+2/+1) lies 1.33 eV above the valence-band top and 0.30 eV below the conduction-band bottom. (+1/0) isn't settled: at a charge of 0, a further electron may well be held like the one before it, but this method can't show by how much. It isn't known whether the defect can turn negative.", "Counting from the valence-band top, the study from r²SCAN+rVV10's energies, in the same gap, has (+2/+1) at 1.12 eV; (+1/0) not settled.", "At a charge of +2, its 3 nearest Pr (at first 3.20 Å away) move about 0.3 Å outwards, and its 3 nearest Na (at first 3.24 Å away) move about 0.1 Å outwards. At a charge of +1, with one unpaired electron and 76% of the atoms' spin on three Pr, its 3 nearest Pr (at first 3.20 Å away) move about 0.1 Å outwards, and its 3 nearest Na (at first 3.24 Å away) move about 0.1 Å outwards.", "In HSE06 some of the charge is in a band at a charge of 0, so that state is left out.", "These further numbers aren't settled. A state at a charge of 0 isn't counted, since some of the charge is in a band. If it is counted, then by HSE06's own states, at +2, +1 and 0, (+1/0) lies 0.36 eV inside the conduction band. The energy of so spread an electron depends on the cell. At its one k-point, the perfect crystal's lowest empty level lies 0.31 eV above the conduction-band bottom, and the electron gains up to 0.06 eV by exchange with itself.", "The remaining notes are on the crystal's structure and ground state.", "The ground state's band edges weren't searched for again with spin–orbit coupling, so its gap with that may be too wide."]}, "run_times": {"this_property": ["Our DFT code, r²SCAN single point, 2 runs (16 atoms): 5 s (16 k-points) and 10 s (4×4×4 k-mesh) on 4 vCPUs.", "Our DFT code, r²SCAN single point with band energies, 3 runs (16 atoms): from 9 s (16 k-points, bands at 2 k-points) to 35 s (16 k-points, bands at 22 k-points) on 4 vCPUs (Intel Xeon), summing to 59 s.", "Our DFT code, HSE06 single point (16 atoms, 3×3×3 k-mesh): 66 s on 16 vCPUs (Intel Xeon).", "Our DFT code, r²SCAN DFPT Γ-point phonons, permittivity and Born charges with their ground state (16 atoms, 4×4×4 k-mesh, 6×6×6 k-mesh for the field's response in a reduced basis): 2.1 min on one H100 GPU.", "pydefect, finite-size charge corrections, 7 runs: 2 to 3 s each on 4 vCPUs, summing to 16 s.", "Its runs, timed or not, include those on the perfect crystal, and the semilocal search for the defect's structures."]}}